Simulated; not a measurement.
{"formula": "NbV2Se4", "space_group": "C2/m", "property": "magnetic ground state among collinear orders", "method": {"name": "r²SCAN", "program": "dft", "known_error": "On insulators without a U in our tests, it told rightly whether a magnet has a net moment or is an antiferromagnet in 124 of 135, missed measured ordered moments by 0.4 μB on average, and gave an order to 9 of 22 that really have none. Its competing phases and elements may have used any of our builds. Put on one zero, their energies agreed within 0.13 meV per atom in nine of ten, but about one magnetic run in fifty ended in another state."}, "notes": ["The moments are spins alone, and a site's is that within a sphere whose radius is about 0.4 of its atom's shortest bond.", "A label such as Se1 counts that element's sites, in the structure's order."], "caution": "Some of these results are doubtful; see the notes after them.", "values": {"magnetic_order": "antiferromagnetic", "kind_of_order_is_decided_in_this_method": true, "net_moment_μB_per_formula_unit": 0.0, "site_moments_μB": {"Nb": [1.08, -1.08], "V": [1.98, -1.98], "Se1": [0.05, -0.05]}, "list_of_orders": [{"order": "the ground state's order (spins opposed in none of the Nb–V pairs at 3.19 Å, half of the V–V pairs at 3.27 Å, half at 4.09 Å, all at 5.99 Å and half at 6.03 Å)", "energy_meV_per_magnetic_atom": -101}, {"order": "spins opposed in none of the Nb–V pairs at 3.19 Å, half of the V–V pairs at 3.27 Å, half at 4.09 Å, none at 5.99 Å and half at 6.03 Å", "energy_meV_per_magnetic_atom": -97}, {"order": "spins opposed in none of the Nb–V pairs at 3.19 Å, all of the V–V pairs at 3.27 Å, none at 4.09 Å, all at 5.99 Å and all at 6.03 Å (0.9 μB on Nb)", "energy_meV_per_magnetic_atom": -61}, {"order": "spins opposed in all of the Nb–V pairs at 3.19 Å, all of the V–V pairs at 3.27 Å, none at 4.09 Å, all at 5.99 Å and all at 6.03 Å (0.7 μB on Nb)", "energy_meV_per_magnetic_atom": -45}, {"order": "parallel spins", "energy_meV_per_magnetic_atom": 0}, {"order": "Nb opposed to V (spins opposed in all of the Nb–V pairs at 3.19 Å, none of the V–V pairs at 3.27 Å, none at 4.09 Å, none at 5.99 Å and none at 6.03 Å)", "energy_meV_per_magnetic_atom": 34}]}, "structure": {"cell": {"a": 13.747, "b": 3.583, "c": 6.404, "beta": 116.27}, "sites": [["Nb", "2a", 0, 0, 0], ["V", "4i", 0.257, 0, 0.292], ["Se", "4i", 0.118, 0, 0.4512], ["Se", "4i", 0.361, 0, 0.0258]], "relaxed_in": "r²SCAN", "starting_structure": "a calculated one from the Alexandria database"}, "ground_state": {"method": "r²SCAN", "program": "dft", "energy_above_hull_meV_per_atom": 104}, "notes_on_the_results": {"notes": ["By their coarse meshes of k-points, the list's energies can be several meV off.", "Spins are parallel out to 3.18 Å, and opposed in half of the V–V pairs at 3.29 Å and in all of the Nb–Nb pairs at 3.58 Å.", "This is the lowest state found from 27 collinear starts. The list's distances and energies, per Nb or V atom, are from rougher runs with fewer k-points, on one structure close to the final one. With the two compared states relaxed and with the full k-points, this state lies 76 meV per Nb or V atom below parallel spins. The list leaves out further states, from −57 up.", "In its magnetic order, a distortion strains the crystal by up to 1.2% and shifts atoms by up to 0.04 Å, which is averaged out in the structure that is given. Before that averaging, V has 6 Se at 2.50 to 2.67 Å.", "Calculated moments can open a gap as narrow as this crystal's in one that is really a metal, as r²SCAN's do in TaSe₂, though a real gap may also be wider."]}}